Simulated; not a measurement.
{"formula": "NiCO3", "space_group": "R-3c", "property": "relaxed structure and ground state", "method": {"name": "rVV10", "program": "VASP 6.6.1", "in_general": "The crystal is relaxed with density functional theory in VASP, a plane-wave PAW code, using rVV10, a nonlocal van der Waals functional, with spin. DFT starts from a learned potential's guess (PET-MAD or PET-OMat) where that lies near the starting structure, and from the starting structure too where the guess goes far. A few collinear magnetic orders are tried wherever a moment survives, and the relaxation keeps the starting symmetry unless such an order lowers it. All this is at 0 K, for perfectly ordered crystals, without zero-point energy, spin–orbit coupling or a Hubbard U. VASP gives the energies, forces and stresses, and our own optimiser moves the atoms and the cell, with the stress corrected for the finite cutoff.", "caveats": ["This functional's exchange is a GGA's, which makes a magnetic insulator's gap far too narrow, or closes it. In our test rev-vdW-DF2 gave NiCl₂ 1.0 eV, where HSE06 gave 4.2."]}, "notes": ["This functional's exchange is a GGA's, which makes a magnetic insulator's gap far too narrow, or closes it. In our test rev-vdW-DF2 gave NiCl₂ 1.0 eV, where HSE06 gave 4.2."], "values": {"volume_Å3_per_atom": 9.22, "density_g_per_cm3": 4.28, "formation_energy_eV_per_atom": -1.262, "band_gap_eV": 1.76, "least_direct_gap_eV": 1.81, "magnetic_order": "antiferromagnetic", "net_spin_moment_μB_per_formula_unit": 0.0, "largest_atomic_spin_moment_μB": 1.55}, "structure": {"cell": {"a": 4.65, "c": 14.768}, "sites": [["Ni", "6b", 0, 0, 0], ["C", "6a", 0, 0, 0.25], ["O", "18e", 0.2791, 0, 0.25]], "relaxed_in": "rVV10", "starting_structure": "a measured one from the Crystallography Open Database", "before_relaxation": {"space_group": "R-3c", "cell": {"a": 4.612, "c": 14.735}, "sites": [["Ni", "6b", 0, 0, 0], ["C", "6a", 0, 0, 0.25], ["O", "18e", 0.2799, 0, 0.25]]}}, "measured": ["Measured at an unlisted temperature: a = 4.612 Å and c = 14.735 Å (Pertlik, Acta Crystallographica C, 1986; COD 9007712). The relaxed volume is 1.9% larger. In the measured cell, the relaxed fractional coordinates put every atom within 0.01 Å of its measured place."], "notes_on_the_results": {"notes": ["Relaxed NiCO₃: space group R-3c, 10 atoms in the primitive cell, 9.22 Å³ per atom, 4.28 g/cm³", "Neighbours: Ni has 6 O at 2.09 Å [NiO₆ octahedron]. C has 3 O at 1.30 Å. O has 1 C at 1.30 Å and 2 Ni at 2.09 Å. The shortest Ni–Ni distance is 3.64 Å.", "Formation energy: −1.262 eV per atom, from ferromagnetic fcc Ni (space group Fm-3m), graphite (space group P6_3/mmc) and O₂ molecules.", "Magnetism: antiferromagnetic, with no net moment. Spins are opposed in all of the Ni–Ni pairs at 3.64 Å and in none at 4.65 Å. The spins form alternating (001) layers, 2.5 Å apart. The moments within atomic spheres, whose radii are about 0.4 of each atom's shortest bond and so grow with it, are Ni ±1.55 μB.", "This is the lowest state found from seven collinear starts. On the structure relaxed from parallel spins, rougher runs with fewer k-points give the states these energies in meV per Ni, by the share of Ni–Ni pairs that are opposed: this order (all at 3.64 Å and none at 4.65 Å), −33; 2/3 at 3.64 Å and 2/3 at 4.65 Å, −21; half at 3.64 Å and none at 4.65 Å, −17.3; half at 3.64 Å and 2/3 at 4.65 Å, −14.2; parallel, 0. With the full k-points, and relaxed only where that promised a gain, this state lies 33 meV per Ni below parallel spins. This order promised next to none, so its structure is the one to which the parallel start relaxed. The list leaves out further states, from −8.8 up.", "Band gap (rVV10): 1.76 eV, indirect, from a point near k = (0.24, 0.14, 0.97) to a point near k = (0.07, 0.33, 0.33). The least direct gap is 1.81 eV, at a point near k = (0.26, 0.14, 0.86). Here k is in the reciprocal axes of the conventional cell."]}, "run_times": {"this_calculation": ["VASP, rVV10 single point, 6 runs (10 atoms): from 17 s (4×4×4 k-mesh, light settings) to 1.7 min (245 k-points, spin-polarised) on 16 vCPUs (AMD EPYC), summing to 5.4 min.", "VASP, rVV10 single point, 4 runs (20 atoms, 32 k-points, spin-polarised, light settings): 72 to 98 s each on 32 vCPUs, summing to 5.4 min.", "The learned potential PET-OMat, finite-difference Hessian to precondition DFT's relaxation (10 atoms): 11 s on 4 vCPUs (AMD EPYC).", "VASP, rVV10 relaxation (10 atoms, 4×4×4 k-mesh, spin-polarised, 3 steps): 2.0 min on 16 vCPUs (AMD EPYC).", "VASP, rVV10 single point with band energies (10 atoms, 245 k-points, bands at 296 k-points, spin-polarised): 5.4 min on 16 vCPUs (Intel Xeon).", "Together these used 6.3 vCPU-hours."]}}